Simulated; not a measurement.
{"formula": "Ca6Pt5Au", "space_group": "Immm", "property": "optical response and colour of a metal", "method": {"name": "r²SCAN", "program": "dft", "known_error": "In our tests on 21 metals, its reflectance near 633 nm missed the measured one by 4 percentage points in the median, but by 19 to 28 in copper, TiN and AuAl₂, and in an earlier test by 38 in VN."}, "notes": ["The spectrum is that of independent particles, without local fields or spin–orbit coupling. The free electrons' damping isn't calculated, but taken as 0.1 eV. The transitions between bands are smeared by 0.1 eV, and their lifetimes, which would smooth peaks and dips, are left out.", "A reflectance is a flat surface's at normal incidence, and the colour is that of its mirror reflection in daylight. They and ε are means over polarisations. The film is free-standing and has that mean ε, and the sunlight is AM1.5G. The sphere is far smaller than the wavelength, and a value for a range is a mean over photon energy.", "The lowest plasmon is taken as the first energy at which ε₁ rises through zero with an ε₂ under 2, or under 5 if that zero is sharp. The strongest peak of energy loss can lie far higher. Over 8 eV ε₁ often grazes zero, so the plasmon can be many eV wide, and another zero could have counted. Its energy hasn't been tested against measurement."], "structure": {"cell": {"a": 4.932, "b": 6.984, "c": 14.799}, "sites": [["Ca", "4g", 0, 0.2428, 0], ["Ca", "8l", 0, 0.2536, 0.33], ["Pt", "2b", 0, 0.5, 0.5], ["Pt", "4i", 0, 0, 0.1663], ["Pt", "4j", 0.5, 0, 0.3366], ["Au", "2c", 0.5, 0.5, 0]], "relaxed_in": "r²SCAN", "starting_structure": "a calculated one from the Alexandria database"}, "values": {"unscreened_plasma_energy_of_free_electrons_eV": 4.41, "least_unscreened_plasma_energy_over_polarisations_eV": 4.34, "polarisation_of_plasmon_and_onset": "none, as they are those of the mean ε", "lowest_plasmon_eV": 10.42, "interband_onset_eV": null, "reflectance_percent": {"450 nm": 60, "550 nm": 71, "633 nm": 75, "650 nm": 75}, "permittivity_at_633_nm": {"ε1": -17, "ε2": 15}, "interband_ε2": {"0.5 eV": 15, "0.75 eV": 22, "1 eV": 38, "1.25 eV": 52, "1.5 eV": 39, "2 eV": 14, "3 eV": 5.2, "5 eV": 4.1}, "plasmonic_quality_−ε1/ε2_at_633_nm": 1.1, "colour_CIELAB": {"L*": 87, "a*": 0, "b*": 9, "C*": 9}, "sunlight_absorbed_by_an_opaque_piece_percent": 34, "daylight_through_a_10_nm_film_percent": 33, "width_of_hyperbolic_range_eV": 0.0, "absorption_of_a_small_sphere_in_water_um2_per_um3": {"400 to 700 nm": 28, "700 to 1350 nm": 3.1}, "mean_interband_ε2_from_800_to_2500_nm": 35}, "ground_state": {"method": "r²SCAN", "program": "dft", "energy_above_hull_meV_per_atom": 31, "magnetic_order": "none"}, "notes_on_the_results": {"notes": ["The free electrons' plasma energy is 4.41 eV (4.5 along a, 4.4 along b and 4.3 along c). The mean ε₁ first rises through zero at 0.70 eV, but with an ε₂ of 25 that is too damped to count as a plasmon. The lowest zero that is sharp, or has little loss, is the plasmon at 10.42 eV.", "Up to 8 eV, the mean ε₂ of the transitions between bands has local peaks of 52 at 1.2 eV and 6.9 at 5.7 eV. It is already over 1 at 0.3 eV, the lowest energy that is looked at, so no onset is given. A clear window, in which it stays under 1 just above the plasmon, is looked for only where the plasmon lies under 5 eV.", "At 633 nm, depending on the polarisation, it reflects 76% along a, 73% along b and 76% along c, a contrast of 4 points by the unrounded values.", "Between 0.5 and 5 eV, a small sphere of it in water absorbs with its most prominent peak at 3.23 eV, where its cross-section for each volume is 70 μm² per μm³ and ε is −2.4 + 4.6i. The sphere's plasmon needs ε₁ near −3.5 and a small ε₂.", "From 1.16 eV to 1.30 eV, ε₁ is negative for one polarisation and positive for another. But to count as hyperbolic it has to be larger in size than ε₂ in both, and no such range is 0.05 eV wide. Within that stretch it comes nearest at 1.24 eV, where ε is 8.7 + 56i along a, −7.5 + 46i along b and 10 + 57i along c."]}, "run_times": {"this_property": ["r²SCAN single point with independent-particle optics (12 atoms, 243 k-points, 214 bands, k·p interpolation between the k-points): 3.8 min on 4 vCPUs (AMD EPYC)."]}}